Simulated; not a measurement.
{"formula": "AgMgVO4", "space_group": "Pnma", "property": "Seebeck coefficient against doping and temperature", "of": {"carriers": "electrons"}, "method": {"name": "Boltzmann equation at a constant relaxation time, on r²SCAN's bands with spin–orbit coupling", "program": "The DFT code and BoltzTraP2 26.3.1", "known_error": "In our only tests with gaps over 1 eV in r²SCAN, on three oxides and TiCoSb, whose gaps reach 2.2 eV, it fell short of all 14 measured coefficients, typically by a third. Our checks add no k-points between the lines that a note describes, so a value can occasionally be off by several times what they show, above all where many bands cross near an edge, as in a supercell."}, "notes": ["Each mass is that of one parabolic band with as many electrons and the same conductivity or Seebeck coefficient.", "The values without an axis are for grains of all orientations side by side.", "While one sign of carrier conducts, the coefficient depends on how the relaxation time changes with energy, and not on its length. The second set of values has scattering in proportion to the density of states, which in doped crystals missed measurements by more, nearly always falling short, and sometimes had the wrong sign.", "Doping only moves the Fermi level in the static crystal's bands, which is crude at 10²¹ per cm³. Phonon drag and polarons are left out, and whether the crystal can be so doped or so heated isn't calculated.", "The remaining notes are on the crystal's structure and ground state.", "r²SCAN puts Cu's and Ag's filled d levels too high, so such a compound's gap is typically 0.8 to 1.5 eV too narrow, and can close."], "caution": "Some of these results are doubtful; see the notes after them.", "structure": {"cell": {"a": 9.408, "b": 6.705, "c": 5.315}, "sites": [["Ag", "4c", 0.1507, 0.25, 0.4973], ["Mg", "4a", 0, 0, 0], ["V", "4c", 0.3218, 0.25, 0.023], ["O", "4c", 0.1348, 0.25, 0.0584], ["O", "4c", 0.3841, 0.25, 0.7141], ["O", "8d", 0.1144, 0.5516, 0.6833]], "relaxed_in": "r²SCAN", "starting_structure": "a calculated one from the Materials Project"}, "values": {"net_doping_per_cm3": [1e+18, 1e+19, 1e+20, 1e+21], "seebeck_coefficient_microvolt_per_K": {"300 K": [-627, -431, -256, -143], "600 K": [-798, -599, -403, -220], "900 K": [-855, -656, -458, -263]}, "seebeck_coefficient_with_scattering_by_density_of_states_microvolt_per_K": {"300 K": [-507, -310, -124, 17], "600 K": [-666, -467, -271, -85], "900 K": [-746, -547, -349, -156]}, "seebeck_coefficient_by_axis_microvolt_per_K": {"a": {"300 K": [-620, -424, -250, -141], "600 K": [-795, -597, -401, -218], "900 K": [-853, -655, -457, -262]}, "b": {"300 K": [-614, -418, -240, -124], "600 K": [-783, -585, -389, -207], "900 K": [-846, -647, -449, -255]}, "c": {"300 K": [-678, -482, -310, -182], "600 K": [-828, -630, -433, -242], "900 K": [-871, -673, -474, -277]}}, "conductivity_over_relaxation_time_1e18_per_ohm_m_s": {"300 K": [0.01, 0.099, 0.87, 5.3], "600 K": [0.0037, 0.037, 0.36, 3.1], "900 K": [0.0022, 0.022, 0.22, 2.0]}, "conductivity_over_relaxation_time_by_axis_1e18_per_ohm_m_s": {"a": {"300 K": [0.0091, 0.09, 0.78, 4.6], "600 K": [0.0032, 0.032, 0.32, 2.7], "900 K": [0.0019, 0.019, 0.19, 1.7]}, "b": {"300 K": [0.016, 0.16, 1.4, 7.5], "600 K": [0.0052, 0.052, 0.5, 4.2], "900 K": [0.0029, 0.029, 0.29, 2.6]}, "c": {"300 K": [0.0051, 0.051, 0.47, 3.9], "600 K": [0.0027, 0.027, 0.27, 2.4], "900 K": [0.0018, 0.018, 0.18, 1.7]}}, "fermi_level_above_the_conduction_band_bottom_eV": {"300 K": [-0.12, -0.06, 0.0, 0.08], "600 K": [-0.35, -0.23, -0.11, 0.02], "900 K": [-0.6, -0.43, -0.25, -0.06]}, "conductivity_mass_in_electron_masses": {"300 K": [2.8, 2.8, 3.2, 5.3], "600 K": [7.6, 7.6, 7.8, 9.1], "900 K": [13, 13, 13, 14]}, "seebeck_mass_in_electron_masses": {"300 K": [2.8, 2.9, 3.3, 5.7], "600 K": [5.3, 5.3, 5.3, 5.7], "900 K": [5.5, 5.5, 5.5, 5.4]}, "highest_power_factor_over_relaxation_time_1e10_W_per_m_K2_s": {"300 K": 11, "600 K": 15, "900 K": 14}, "doping_at_that_power_factor_per_cm3": {"300 K": 1e+21, "600 K": 1e+21, "900 K": 1e+21}, "seebeck_coefficient_at_that_power_factor_microvolt_per_K": {"300 K": -143, "600 K": -220, "900 K": -263}, "gap_of_these_bands_eV": 2.59}, "ground_state": {"method": "r²SCAN", "program": "dft", "energy_above_hull_meV_per_atom": 11, "magnetic_order": "none"}, "notes_on_the_results": {"notes": ["The bands have a gap of 2.59 eV, against a gap of 2.64 eV without spin–orbit coupling.", "Within 0.3 eV of their bottom, the conduction bands have minima at Γ (one valley), at the zone-boundary point k = (0, 0.5, 0.5) (one valley, shared by 2 bands, 0.10 eV higher), at Γ (one valley, 0.11 eV higher), at the zone-boundary point k = (0.5, 0.5, 0.5) (one valley, shared by 2 bands, 0.16 eV higher) and further off at other points. Here k is in the reciprocal axes of the conventional cell. Valleys with a barrier of under 15 meV between them count as one. Where two bands cross, the interpolation can make the crossing look like a valley.", "The sums count the calculated bands' states within 1.2 eV of the band edges, with BoltzTraP2's limit on the Fermi function's argument (fd._FD_XMAX) set to 60. For the second set, our script finds the mean squared velocity at each energy in bins of 0.005 meV, on up to eight randomly shifted k-meshes.", "BoltzTraP2 interpolated the bands from 319 k-points that symmetry leaves distinct, and misses further points near the edges by about 1 meV. The crystal's lattice planes lie up to 9.4 Å apart, so each k-point near a band edge was put on a line of 12 across the zone, at right angles to those planes. As a check, the sums were repeated with lines of half as many, and with a Fourier series that is smoother from one line to the next, each time with other random shifts. That changes the given tables of Seebeck coefficients and conductivities by 5% or less, with a coefficient's size taken as at least 86 μV/K and at most 500.", "The highest power factor is sought among the dopings of 10¹⁷ to 10²¹ per cm³ that give the coefficient the carriers' own sign, and leave the Fermi level within 0.5 eV of the gap. At 300, 600 and 900 K it is still rising at one of those limits."]}, "run_times": {"this_property": ["r²SCAN+SOC single point with band energies, 3 runs (28 atoms, 36 k-points): from 23 s (bands at 10 k-points) to 2.0 min (bands at 103 k-points) on 16 vCPUs, summing to 2.9 min.", "r²SCAN+SOC single point with band energies, 2 runs (28 atoms, 36 k-points, bands at 109 k-points): 2.8 to 2.9 min each on 16 vCPUs (Intel Xeon).", "BoltzTraP2, band interpolation and Boltzmann transport, 3 runs (28 atoms, 24 bands): from 27 s (319 irreducible k-points) to 29 s (185 irreducible k-points) on 4 vCPUs (AMD EPYC), summing to 84 s.", "BoltzTraP2, band interpolation and search for valleys (28 atoms, 24 bands, 107 irreducible k-points): 4 s on 4 vCPUs (AMD EPYC).", "Together these used 2.4 vCPU-hours."]}}